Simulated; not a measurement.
{"formula": "C8H8ClNO6", "space_group": "P-1", "property": "band gap", "method": {"name": "HSE06, without phonons or spin–orbit coupling, but for the values that name the coupling", "program": "dft", "known_error": ""}, "notes": ["Coordinates of k are in the reciprocal axes of the conventional cell."], "structure": {"cell": {"a": 4.88, "b": 8.288, "c": 12.155, "alpha": 105.24, "beta": 97.79, "gamma": 96.7}, "sites": [["C", "2i", 0.0061, 0.0096, 0.3284], ["C", "2i", 0.1125, 0.6698, 0.9374], ["C", "2i", 0.1827, 0.0796, 0.7693], ["C", "2i", 0.2088, 0.7473, 0.6596], ["C", "2i", 0.3556, 0.746, 0.0303], ["C", "2i", 0.3845, 0.9099, 0.0893], ["C", "2i", 0.3955, 0.0013, 0.8131], ["C", "2i", 0.4029, 0.8313, 0.7569], ["H", "2i", 0.0449, 0.538, 0.1766], ["H", "2i", 0.1189, 0.2347, 0.456], ["H", "2i", 0.171, 0.9565, 0.3688], ["H", "2i", 0.1678, 0.2105, 0.8087], ["H", "2i", 0.2047, 0.6174, 0.6113], ["H", "2i", 0.2289, 0.9842, 0.0654], ["H", "2i", 0.437, 0.2339, 0.2116], ["H", "2i", 0.5023, 0.6638, 0.0482], ["O", "2i", 0.0791, 0.2572, 0.0877], ["O", "2i", 0.1246, 0.509, 0.8832], ["O", "2i", 0.2482, 0.356, 0.6196], ["O", "2i", 0.3075, 0.5032, 0.39], ["O", "2i", 0.3427, 0.6725, 0.2617], ["O", "2i", 0.4255, 0.8032, 0.4638], ["N", "2i", 0.0129, 0.8284, 0.62], ["Cl", "2i", 0.4546, 0.6544, 0.3745]], "relaxed_in": "r²SCAN+rVV10", "starting_structure": "a measured one from the Crystallography Open Database"}, "values": {"band_gap_eV": 3.55, "gap_type": "indirect", "valence_top_at": "zone-boundary point k = (0.5, 0, −0.5)", "conduction_bottom_at": "zone-boundary point k = (0, 0.5, 0)", "least_direct_gap_eV": 3.93, "least_direct_gap_at": "zone-boundary point k = (0, 0.5, −0.5)", "band_gap_with_spin_orbit_eV": 3.55}, "ground_state": {"method": "r²SCAN+rVV10", "program": "dft", "energy_above_hull_meV_per_atom": 529, "band_gap_eV": 2.77, "magnetic_order": "none"}, "notes_on_the_results": {"notes": ["Spin–orbit coupling doesn't change the gap in r²SCAN on this structure, and so is taken not to change HSE06's.", "The remaining notes are on the crystal's structure and ground state.", "Its volume ends 7% smaller than in the measured structure from which it began. The calculation leaves out thermal and zero-point expansion."]}, "run_times": {"this_property": ["HSE06 single point with band energies (48 atoms, 30 k-points, bands at 6 k-points): 19 s on 32 vCPUs (AMD EPYC).", "r²SCAN single point, 2 runs (48 atoms): 10 s (30 k-points) and 25 s (96 k-points) on 16 vCPUs.", "r²SCAN single point with band energies, 3 runs (48 atoms, 30 k-points): from 12 s (bands at 45 k-points) to 23 s (bands at 125 k-points) on 16 vCPUs (AMD EPYC), summing to 50 s.", "r²SCAN+SOC single point with band energies (48 atoms, 30 k-points, with a search for the band edges over many further k-points): 30 s on 16 vCPUs (AMD EPYC).", "Together these used 41 vCPU-minutes.", "Of these, the runs added for a study of the band edges with spin–orbit coupling (methods run: r²SCAN, r²SCAN+SOC) used 31 vCPU-minutes.", "A calculation may also rest on runs that weren't added for it."]}}